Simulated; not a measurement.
{"title": "The resistivity that dilute Ta adds to Au", "method": "Plane-wave PAW DFT in our DFT code, at 570 eV with a Fermi–Dirac smearing of 0.1 eV. In a small cell of 64 sites, r²SCAN relaxed each defect from one or more shaken starts with no symmetry, and the lowest end was searched for lower electronic and magnetic states in each functional but LAK, which is run without spin, and only where r²SCAN finds no moment. A moment that gains under 0.01 eV is dropped. That form, and up to two within 0.2 eV of it, were then relaxed with their symmetry held in a large cell of 216 sites at the crystal's own lattice, which chose between them. The resistivity is that of a lone defect in the infinite metal, to all orders in the large cell's self-consistent potential (on 4×4×4 k-points), and is averaged over its equivalent sites and orientations. One at.% is one defect for each 100 of the crystal's atoms. PBEsol, RPBE and LAK take the same structure, scaled to their own volume of the crystal. It's the cold, dilute limit, with no phonons, clusters or Kondo effect, and with no spin–orbit coupling unless that is named.", "our tests": "In our r²SCAN tests on about ten symmetric defects in six good metals, a denser mesh or a smearing of 0.04 eV changed the resistivity by at most 2%, and a cell of half the size by at most 4% (or 5% for one very weak scatterer). On 28 impurities' places, about twice as many fresh starts of the same kinds found nothing lower by more than about 0.01 eV, but other kinds of start often did. The functionals' spread is no bound on the error. Where H, B, C, N, O, F, P, S, Cl or Ar stands for a host atom, it was also searched from farther off that site. That found a lower form or pair at about one site in five, as their records say. Other guests had that search only in a few roomy hosts. About 600 of the searched sites also had a wider search in VASP, which led to a still lower form or pair at about 4% of them, so some of the rest probably have one too.", "lab check": "This method passed its lab check on elemental metals. The main method differed from the measured residual resistivities of 67 solutes and vacancies, in 12 elemental metals, by 30% on average, where our limit for passing is 35%. The 6 vacancies were off by a factor of 1.6 on average (5 too high), and the 12 solutes in cobalt by a factor of 1.6 on average (11 too low). The worst was a magnetic solute, too low by a factor of 4.9 in r²SCAN, but within a quarter in three other functionals. The main method differed from 6 less certain values, among them Ru's only two, by a factor of 2.3 on average. We found no measurement for Rh, Ir or a compound.", "host": {"formula": "Au", "structure": "fcc", "space group": "Fm-3m (225)", "a, b and c in r²SCAN, Å": [4.124, 4.124, 4.124]}, "defects": [{"defect": "Ta on the Au site", "the added resistivity in the dilute limit, in µΩ·cm per at.%, as a mean over directions": {"r²SCAN": 15.0, "PBEsol": 15.4, "RPBE": 15.3, "LAK": 14.5}, "the methods' range, as % of their mean": 6, "that resistivity from the small cell, in r²SCAN": {"relaxed": 15.5, "with the host's atoms left on their sites": 15.7, "relaxed, with spin–orbit coupling": 15.5}, "the relaxed defect, in r²SCAN": {"nearest atoms' distances from it, Å (and those of their sites in the perfect crystal)": ["12 Au at 2.87 (2.92)"], "largest move of a host atom, Å": 0.05, "swelling of the crystal at a fixed number of sites, Å³, from the stress": 0.2, "Bader charge, e": 1.72}, "search": {"starts": 1}}], "series": ["The resistivity of Ta in place of an atom in conductors for wiring", "The resistivity of foreign atoms on the Au site of Au"], "structures, in r²SCAN": {"crystal": {"primitive vectors, Å": [[0.0, 2.0622, 2.0622], [2.0622, 0.0, 2.0622], [2.0622, 2.0622, 0.0]], "atoms, Å": ["Au 0 0 0"], "supercell, in primitive vectors": [[6, 0, 0], [0, 6, 0], [0, 0, 6]]}, "Ta on the Au site": {"place in the crystal, Å": [0.0, 0.0, 0.0], "nearest atoms, from there": ["Ta 0 0 0", "Au 2.029 2.029 0", "Au -2.029 -2.029 0", "Au 2.029 0 2.029", "Au 0 -2.029 2.029", "Au -2.029 0 -2.029", "Au 0 2.029 -2.029", "Au 0 2.029 2.029", "Au -2.029 0 2.029", "Au -2.029 2.029 0", "Au 0 -2.029 -2.029", "Au 2.029 0 -2.029", "Au 2.029 -2.029 0", "Au 0 0 4.17", "Au 0 4.17 0", "Au -4.17 0 0", "Au 4.17 0 0", "Au 0 -4.17 0", "Au 0 0 -4.17"]}}, "run_times": ["r²SCAN relaxation of the perfect crystal in our DFT code (1 atoms): 6 s on 8 vCPUs (AMD EPYC).", "r²SCAN relaxations from several starts, without symmetry, in our DFT code (64 atoms): 917 s on 16 vCPUs (Intel Xeon 6975P-C).", "r²SCAN search for lower electronic states in our DFT code (64 atoms): 640 s on 16 vCPUs (AMD EPYC 9755).", "PBEsol stresses of the perfect crystal, for its volume, in our DFT code (1 atoms): 8 s on 8 vCPUs (AMD EPYC).", "PBEsol search for lower electronic states in our DFT code (64 atoms): 249 s on 16 vCPUs (Intel Xeon).", "RPBE stresses of the perfect crystal, for its volume, in our DFT code (1 atoms): 7 s on 8 vCPUs (AMD EPYC).", "RPBE search for lower electronic states in our DFT code (64 atoms): 267 s on 16 vCPUs (Intel Xeon 6975P-C).", "r²SCAN relaxation in our DFT code (216 atoms): 179 s on 16 vCPUs (Intel Xeon).", "r²SCAN residual resistivity in our DFT code, in which at least one calculation stopped for want of memory: 928 s on 16 vCPUs (Intel Xeon Platinum 8488C).", "r²SCAN residual resistivity in our DFT code (216 atoms): 635 s on 32 vCPUs (Intel Xeon).", "PBEsol residual resistivity in our DFT code, in which at least one calculation stopped for want of memory: 498 s on 16 vCPUs (Intel Xeon 6975P-C).", "PBEsol residual resistivity in our DFT code (216 atoms): 27 s on one H100.", "RPBE residual resistivity in our DFT code, in which at least one calculation stopped for want of memory: 652 s on 16 vCPUs (AMD EPYC 9755).", "RPBE residual resistivity in our DFT code (216 atoms): 264 s on 32 vCPUs (AMD EPYC).", "LAK stresses of the perfect crystal, for its volume, in our DFT code (1 atoms): 8 s on 8 vCPUs (AMD EPYC).", "LAK residual resistivity in our DFT code, in which at least one calculation stopped for want of memory: 311 s on 16 vCPUs (Intel Xeon).", "LAK residual resistivity in our DFT code (216 atoms): 615 s on 32 vCPUs (AMD EPYC 9755).", "r²SCAN residual resistivity in our DFT code, 2 runs (64 atoms): 63 to 68 s each on 16 vCPUs (Intel Xeon 6975P-C).", "r²SCAN+SOC residual resistivity in our DFT code (64 atoms): 383 s on 16 vCPUs (AMD EPYC).", "r²SCAN single point on the perfect supercell in our DFT code, 2 runs (64 to 216 atoms): 9 to 58 s each on 16 vCPUs (AMD EPYC).", "PBEsol single point on the perfect supercell in our DFT code (216 atoms): 45 s on 16 vCPUs (AMD EPYC).", "RPBE single point on the perfect supercell in our DFT code (216 atoms): 45 s on 16 vCPUs (AMD EPYC).", "r²SCAN stresses of the perfect crystal, for its volume, in our DFT code (1 atoms): 6 s on 8 vCPUs (AMD EPYC)."]}